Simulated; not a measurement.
{"property": "adsorption energy", "adsorbate": "SF4", "adsorbate_name": "sulfur tetrafluoride", "adsorbate_formula": "F4S", "surface": "bare RuAl(110)", "series": ["Adsorption of fluorinating gases on bare RuAl(110), changing the gas", "Adsorption of compounds of S on bare RuAl(110), changing the ligands", "Adsorption of the compounds MF4 on bare RuAl(110), changing the central atom M", "Adsorption of SF4 on bare silicides and aluminides, changing the compound"], "definition": "The energy of the slab with one adsorbate, less those of the relaxed clean slab and the free adsorbate, so that a negative one means binding. It has no zero-point, thermal or spin–orbit term.", "method": "Plane-wave PAW DFT, with a dipole correction and Gaussian smearing of 0.2 eV, extrapolated to none. r²SCAN+rVV10 relaxed the slabs at a cutoff of 570 eV with a shifted 2×2 mesh, and their energies are single points with a Γ-centred 3×3 mesh. rev-vdW-DF2 and vdW-DF2 each relaxed the lowest structure and its references again, with no search of its own (so a looser form may be lower in it) and with the slab scaled to its own lattice, at 510 eV (570 for vdW-DF2). The free adsorbate is in a box, at Γ with 0.01 eV of smearing. The DFT code's cutoffs are the middle of a smooth edge, and its single points have its search for lower electronic states. The slab's runs have no spin, though r²SCAN+rVV10 would lower the clean one's free energy at this smearing by 0.04 eV by making it magnetic, which is probably an artefact.", "slab": "The slab was cut from the bulk crystal, with 4 atomic layers. The lowest 2 are held at the bulk's places. Its cell has 32 Ru and 32 Al, and one adsorbate on one side, which is 1.00 per nm².", "search": "The learned potential PET-MAD with D3 and another learned potential proposed poses from 208 starts and 48 further moves. DFT took a few steps in 18 trials, and went on to relax 10. The search was for the whole molecule, and didn't look for its reactions, whose products may lie much lower. Starts were put in contact, so a barrier may lie between the gas and a structure here.", "known_errors": "Against 16 measured energies of NH₃ and small organic molecules on Cu, Ag, Au and Pt, r²SCAN+rVV10 failed our check. It missed them by 0.22 eV on average (31% of their mean), always binding too strongly, and changes between like cases by 0.22 eV (42%). The other methods' errors in the energies were 11% in rev-vdW-DF2, 34% in vdW-DF2 and 55% in RPBE (4 cases). None of those adsorbates had F. Against the RPA on its own structures, on Cu, Ru, Mo and TiN, r²SCAN+rVV10 bound molecules more strongly by 0.42 eV on average (44%, in 38 cases), and atoms and radicals by 0.45 eV (12%, in 17). rev-vdW-DF2 did so by 21% and 13%. In 70 random cases, two searches that were at least as thorough as this one differed by over 0.05 eV in five (by up to 1.2 eV, or about 50%), and in a sixth only one of them found a minimum with the molecule whole. So a lower structure is missed in a few per cent or more. In 25 cases, 1.3 to 2 times the area moved the energy by 0.02 eV on average (1%), and 0.19 at most. On ten metallic faces two more held layers moved CO's and O's energies by 0.06 eV on average (2%), and by 0.13 at most.", "adsorption_energy_eV": {"r²SCAN+rVV10": -0.48, "rev-vdW-DF2": -0.38, "vdW-DF2": null}, "why_null": {"vdW-DF2": "It didn't keep this form in that functional. It is split into FS (bonded to the surface's Ru) and 3 × F (bonded to the surface's Al). Within the adsorbate 3 S–F bonds opened."}, "agreement": "The 2 functionals agree on the sign. They span 0.10 eV, or 21% of r²SCAN+rVV10's value.", "lower_product_from_another_start": {"about": "So in r²SCAN+rVV10 the whole adsorbate is at best metastable. The barrier to this wasn't calculated and may be high, and other products may lie lower.", "binding": "It is split into FS (bonded to the surface's Ru), F (bonded to the surface's Al) and 2 × F (bonded to the surface's Al and Ru). Within the adsorbate 3 S–F bonds opened.", "energy_from_the_same_zero_eV": {"r²SCAN+rVV10": -7.06, "rev-vdW-DF2": -6.46, "vdW-DF2": -6.76}}, "in_r²SCAN+rVV10": {"geometry": {"about": "A bond here is a distance within 0.4 Å of the sum of two covalent radii, or 0.3 Å with H.", "binding": "1 of its F is bonded to 1 Ru of the surface.", "bonds_to_the_surface": {"adsorbate F (which had bonds to 1 S) to surface Ru": {"ang": [2.31], "bond_index_ICOBI": [0.12]}}, "height_of_its_lowest_F_over_the_outermost_Al_and_Ru_ang": 2.41, "its_most_changed_bonds_free_and_adsorbed_ang": {"S–F": [[1.662, 1.797], [1.663, 1.629], [1.562, 1.576], [1.562, 1.562]]}, "largest_move_in_the_slab_but_for_H_ang": {"Ru": 0.11}, "shortest_distance_to_its_periodic_images_ang": 7.5}, "parts_of_the_energy_eV": {"straining_the_slab": 0.04, "straining_the_adsorbate": 0.17, "joining_the_two_in_those_shapes": -0.69}, "rVV10's_term_within_the_whole_eV": -0.25, "bader_charges_e": {"net_on_the_adsorbate's_atoms": -0.17, "at_its_closest_bonds_before_and_after": {"adsorbate F (which had bonds to 1 S)": [-0.66, -0.64], "surface Ru": [-1.84, -1.63]}}, "dipole_of_the_free_adsorbate_debye": 0.59, "work_function_clean_and_covered_eV": [4.82, 4.71], "d_band_centre_of_the_clean_site_from_the_fermi_level_eV": {"Ru": -0.92}, "vibrations": {"about": "Harmonic and unscaled. The slab is fixed but for atoms bonded to the adsorbate (unless 6.5 or more times as heavy as their partner), so some modes are partly the slab's. The zero-point change is with all of it fixed. The adsorbed list has only modes with over 12% of their kinetic energy on the adsorbate. Modes against the surface are rough, and those under 100 cm⁻¹ aren't listed.", "free_per_cm": [860, 828, 718, 537, 518, 509, 451, 339, 217], "adsorbed_per_cm": [800, 759, 675, 507, 476, 419, 388, 308, 245, 152, 112], "change_of_zero_point_energy_on_adsorption_eV": 0.0}, "other_relaxed_structures": [{"binding": "Its F is near enough to the surface's Ru for a long or partial bond.", "closest_bonds": ["adsorbate F (which had bonds to 1 S) to surface Ru, 2.51 Å"], "energy_from_the_same_zero_eV": -0.35}], "structure": {"about": "In Å, from the slab's nearest atom, with z along the outward normal.", "cell_ang": [[11.907, 0.0, 0.0], [-5.954, 8.42, 0.0], [0.0, 0.0, 27.0]], "adsorbate": ["S 0.55 1.37 2.95", "F -0.96 1.73 3.06", "F 0.67 0.66 4.35", "F 0.93 2.80 3.63", "F 0.00 -0.21 2.30"], "nearest_atoms_of_the_slab": ["Ru 0.00 0.00 0.00", "Al -1.50 2.09 -0.14", "Al 1.50 2.09 -0.14", "Al 1.49 -2.11 -0.12", "Al -1.49 -2.11 -0.12", "Ru -3.00 -0.02 -0.13", "Ru 3.01 -0.02 -0.13", "Ru 0.00 4.18 -0.12", "Ru 2.98 4.20 -0.10", "Ru -2.98 4.20 -0.11"]}}, "as_the_other_functionals_relaxed_it": {"rev-vdW-DF2": {"lattice_longer_by_percent": 0.5, "bond_from_its_F_to_Ru_ang": 2.3}}, "orbital_levels_from_the_vacuum_eV": {"about": "An empty level within 1.2 eV of the vacuum is left out.", "r²SCAN+rVV10": {"free_adsorbate": {"highest_filled": -8.72, "lowest_empty": -3.04}}}, "runs_below": "They are those on the slab with its adsorbate, and any that ran out of memory. The references' had like inputs, and are left out with their warnings. The first steps were stopped after six on purpose, which the DFT code can call a failure.", "run_times": ["relaxations with a learned potential, and not DFT (69 atoms): 27 s on one shared H100.", "search for poses with the learned potential PET-MAD-S 1.6.0 and D3 (69 atoms): 478 s on 16 vCPUs (Intel Xeon).", "r²SCAN+rVV10 first steps from several poses in the DFT code, 5 runs (69 atoms): 290 to 1,270 s each on 8 vCPUs (AMD EPYC, Intel Xeon).", "r²SCAN+rVV10 relaxation, 9 runs (69 atoms): 156 to 1,284 s each on 8 vCPUs (AMD EPYC, Intel Xeon).", "r²SCAN+rVV10 forces at displaced structures, for vibrations, in the DFT code (69 atoms): 1,538 s on 8 vCPUs (AMD EPYC).", "r²SCAN+rVV10 single point, 3 runs (69 atoms): 208 to 366 s each on 8 vCPUs (AMD EPYC).", "rev-vdW-DF2 relaxation, 2 runs (69 atoms): 71 to 198 s each on 8 vCPUs (AMD EPYC).", "rev-vdW-DF2 single point, 2 runs (69 atoms): 42 to 54 s each on 8 vCPUs (AMD EPYC).", "vdW-DF2 relaxation, 2 runs (69 atoms): 103 to 440 s each on 8 vCPUs (AMD EPYC).", "vdW-DF2 single point, 2 runs (69 atoms): 53 to 63 s each on 8 vCPUs (AMD EPYC)."]}